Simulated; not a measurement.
{"formula": "FeF3", "space_group": "Pm-3m", "property": "infrared spectrum", "method": {"name": "r²SCAN+U (U = 2.5 eV on Fe), from the harmonic vibrations at Γ and the Born charges, with those charges from Berry phases, and with the electronic permittivity in HSE06", "program": "dft", "known_error": "In our tests of r²SCAN on 200 measured infrared and Raman lines of 41 crystals, half of the frequencies were within 1.6% and nine in ten within 7%, soft ones worst, but no intensity was compared with a measurement; none of those tests was on a magnet."}, "notes": ["In our tests HSE06's electronic permittivity was 5% below the measured one in MnO, and 7 to 25% below PBEsol+U's in four oxides.", "By symmetry, the optical modes are 2T1u, seen in infrared spectra alone; and T2u, seen in neither.", "Only a few kinds of bond are examined in naming a mode's motion, so it may also stretch others.", "The lines are at their harmonic, transverse frequencies. Stability away from Γ wasn't calculated. Intensities are areas, averaged over directions and for a mole of the formula as it's written. A relative one has the largest as 100, and is null where symmetry forbids the line. Only the main shares of the kinetic energy are given.", "The remaining notes are on the crystal's structure and ground state.", "In our tests on five chlorides and bromides, the gap in r²SCAN with a U was up to 1.5 eV too narrow. We have tested no fluoride, whose gap may be several eV too narrow.", "r²SCAN+U can choose the wrong magnetic order, or give one to a crystal that really has none."], "structure": {"cell": {"a": 3.855}, "sites": [["Fe", "1a", 0, 0, 0], ["F", "3d", 0.5, 0, 0]], "relaxed_in": "r²SCAN+U (U = 2.5 eV on Fe)", "starting_structure": "a calculated one from the Materials Cloud three-dimensional crystals database, as copied in the data set Massive Atomic Diversity"}, "values": {"infrared_active_lines": 2, "strongest_line_cm-1": 521, "its_intensity_km_per_mol": 1385, "total_intensity_km_per_mol": 1959, "highest_polar_longitudinal_frequency_cm-1": 685, "lines": [{"frequency_cm-1": 155, "symmetry": "T2u", "relative_intensity": null, "raman_active": false, "kinetic_energy": "F 100%"}, {"frequency_cm-1": 205, "symmetry": "T1u", "relative_intensity": 41, "raman_active": false, "kinetic_energy": "F 63%, Fe 37%"}, {"frequency_cm-1": 521, "symmetry": "T1u", "relative_intensity": 100, "raman_active": false, "kinetic_energy": "F 87%", "motion": "stretches Fe–F"}]}, "ground_state": {"method": "r²SCAN+U", "program": "dft", "energy_above_hull_meV_per_atom": 9, "magnetic_order": "antiferromagnetic"}, "notes_on_the_results": {"notes": ["The Born charges, as means over directions and each element's atoms, are 3.88 for Fe and −1.29 for F. A line's dipole needn't follow from the mean Born charges, since their principal values run from −2.60 to −0.64 for F. A flat surface's strongest phonon polariton, at which the permittivity is −1, lies at 638 cm⁻¹.", "The remaining notes are on the crystal's structure and ground state.", "The crystal lies 9 meV per atom above another structure of this formula, a measured one (COD 1000476) in space group R-3c."]}, "run_times": {"this_property": ["r²SCAN+U finite-difference Γ-point phonons with their ground state (8 atoms, 5×5×5 k-mesh, spin-polarised): 11 s on 16 vCPUs (AMD EPYC).", "r²SCAN+U single point with Berry-phase polarisation, 4 runs (8 atoms, 5×5×5 k-mesh, spin-polarised): 7 to 17 s each on 4 vCPUs (Intel Xeon), summing to 45 s.", "HSE06 single point (8 atoms, 3×3×3 k-mesh, spin-polarised): 8 s on 16 vCPUs (AMD EPYC).", "HSE06 DFPT permittivity and Born charges with their ground state (8 atoms, 3×3×3 k-mesh, further k-points of its own for the field's response, spin-polarised): 39 s on 16 vCPUs (AMD EPYC).", "Together these used 18 vCPU-minutes."]}}